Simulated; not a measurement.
{"formula": "SeF", "space_group": "P1", "property": "band gap", "method": {"name": "HSE06, without phonons or spin–orbit coupling, but for the values that name the coupling", "program": "dft", "known_error": "In our tests on 150 semiconductors to which it gave 1 to 4 eV, HSE06 missed the measured gap by 0.3 eV on average, and was up to about 1 eV too narrow in ionic ones."}, "notes": ["HSE06's band edges were sought on its k-mesh, at points where the ground state's bands lie at or near their edges, and where its own levels pointed to a narrower gap. So a place that symmetry doesn't fix is usually taken from those bands, and is only rough.", "In our tests on 16 gaps under 4 eV, HSE06 with the coupling was 0.2 eV narrower than measured on average, and it can be 1 eV narrower in an ionic crystal.", "Coordinates of k are in the reciprocal axes of the conventional cell."], "caution": "The crystal's structure or ground state is in some doubt; see the notes after the results.", "values": {"band_gap_eV": 1.94, "gap_type": "indirect", "valence_top_at": "near k = (0.33, 0.4, 0.15)", "conduction_bottom_at": "zone-boundary point k = (0.5, 0, −0.5)", "least_direct_gap_eV": 2.26, "least_direct_gap_at": "zone-boundary point k = (0.5, 0, −0.5)", "band_gap_with_spin_orbit_eV": 1.84}, "structure": {"cell": {"a": 4.829, "b": 4.787, "c": 7.828, "alpha": 83.24, "beta": 105.32, "gamma": 105.54}, "sites": [["Se", "1a", 0, 0, 0], ["Se", "1a", 0.0265, 0.775, 0.4117], ["Se", "1a", 0.4498, 0.3636, 0.0474], ["Se", "1a", 0.6541, 0.2483, 0.8352], ["F", "1a", 0.1602, 0.5999, 0.6083], ["F", "1a", 0.2546, 0.6158, 0.3177], ["F", "1a", 0.3149, 0.0753, 0.4343], ["F", "1a", 0.8713, 0.9621, 0.5348]], "relaxed_in": "r²SCAN+rVV10", "starting_structure": "a calculated one from the Alexandria database"}, "ground_state": {"method": "r²SCAN+rVV10", "program": "dft", "energy_above_hull_meV_per_atom": 50, "band_gap_eV": 1.33, "magnetic_order": "none"}, "notes_on_the_results": {"notes": ["The gap with spin–orbit coupling is HSE06's, less the 0.10 eV that the coupling takes from the gap in r²SCAN on this structure.", "The remaining notes are on the crystal's structure and ground state.", "The crystal's relaxation moved far from the starting structure.", "Another structure of this formula, one from Alexandria in space group P1 too but with its atoms arranged differently, lies 17 meV per atom below the crystal."]}, "run_times": {"this_property": ["HSE06 single point with band energies (8 atoms, 108 k-points, bands at 4 k-points): 41 s on 16 vCPUs (Intel Xeon).", "r²SCAN single point (8 atoms, 75 k-points): 16 s on 4 vCPUs (Intel Xeon).", "r²SCAN single point (8 atoms, 256 k-points): 9 s on 16 vCPUs (Intel Xeon).", "r²SCAN single point with band energies (8 atoms, 75 k-points, bands at 225 k-points): 9 s on 16 vCPUs (Intel Xeon).", "r²SCAN single point with band energies (8 atoms, 75 k-points, bands at 52 k-points): 24 s on 4 vCPUs (Intel Xeon).", "r²SCAN+SOC single point with band energies (8 atoms, 75 k-points, with a search for the band edges over many further k-points): 36 s on 16 vCPUs (Intel Xeon).", "Together these used 28 vCPU-minutes.", "Of these, the runs added for a study of the band edges with spin–orbit coupling (methods run: r²SCAN, r²SCAN+SOC) used 17 vCPU-minutes.", "A calculation may also rest on runs that weren't added for it."]}}